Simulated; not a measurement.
{"formula": "Ba4PdZn", "space_group": "C2/c", "property": "orbital make-up of the electronic states", "method": {"name": "r²SCAN, with Löwdin's projections of the states", "program": "our DFT code", "known_error": "In our tests on 61 crystals, our DFT code and VASP agreed within 0.05 eV on a centre and 1 point on a share nine times in ten, but another choice of orbitals often changes a share by 10 to 60% of itself, and typically moves a centre by 0.1 eV, or by 0.3 for an early metal's d and 0.7 for a metal's p."}, "notes": ["Our DFT code projects the states on free atoms' orbitals, made orthogonal by Löwdin's method, and our own script averages over energy, so counts and shares are approximate.", "A shell's centre is the mean energy of the middle 80% of its filled states, over all its element's atoms, and its marks are the means around their 10% and 90% points. Its count includes its share of the bonds, so a formally empty shell has one too.", "In our tests against measurement (in arXiv:1505.05245 and arXiv:2007.11150), r²SCAN put the d states of Zn and Cd 1.6 to 3.2 eV too high.", "Energies are from the Fermi level, and states are counted down to −12 eV, or −17 for Ba 5p and Zn 3d. A shell may have gaps between its marks, so its centre is a mean and needn't be a level. Weight in a distant band can pull a mark far out, and the centre too.", "Densities of states are of both spins, and are converged to about 5%, except beside narrow peaks and in dips. Those at the Fermi level are averaged over about 0.1 eV, so beside a steep edge they take in its tail.", "The rest of the states lies in shells that aren't named, such as most elements' outer s, or in no orbital, as between the atoms. Most metals' empty p shells aren't projected on, so their neighbours' counts and shares take in part of that weight.", "The empty d shell of Ba is projected on for the shares, and not for the counts.", "The d shell of Ba is wide enough to take in part of the neighbours' states, so its weight at the Fermi level can be too high.", "These states are calculated without spin–orbit coupling, which would split Ba 5p.", "The remaining notes are on the crystal's structure and ground state.", "r²SCAN can give a metal moments that are too large, or that the real one lacks, and can choose the wrong order."], "caution": "The crystal's structure or ground state is in some doubt; see the notes after the results.", "values": {"filled_shells": {"Ba 5p": {"electrons_per_atom": 6.0, "centre_eV": -14.49, "lower_mark_eV": -14.8, "upper_mark_eV": -14.3}, "Pd 4d": {"electrons_per_atom": 9.7, "centre_eV": -2.91, "lower_mark_eV": -3.1, "upper_mark_eV": -2.8}, "Zn 3d": {"electrons_per_atom": 10.0, "centre_eV": -7.24, "lower_mark_eV": -7.3, "upper_mark_eV": -7.2}}, "states_at_the_fermi_level_per_eV_per_atom": 0.74, "mean_states_per_eV_per_atom_in_ranges_from_the_fermi_level": {"−1.5 to 0 eV": 0.67, "−0.3 to 0 eV": 0.62, "0 to 0.3 eV": 0.95, "0 to 1.5 eV": 1.37}, "shares_at_the_fermi_level_percent": {"Ba 5d": 72, "Pd 4d": 1, "the rest": 27}, "states_at_the_fermi_level_per_eV_per_atom_of_its_element": {"Ba 5d": 0.81, "Pd 4d": 0.054, "Zn 3d": 0.004}}, "structure": {"cell": {"a": 11.249, "b": 17.005, "c": 7.739, "beta": 133.36}, "sites": [["Ba", "8f", 0.1759, 0.1702, 0.1982], ["Ba", "8f", 0.1947, 0.4193, 0.1963], ["Pd", "4e", 0, 0.3026, 0.25], ["Zn", "4e", 0, -0.0017, 0.25]], "relaxed_in": "r²SCAN", "starting_structure": "a calculated one from the Alexandria database"}, "ground_state": {"method": "r²SCAN", "program": "our DFT code", "energy_above_hull_meV_per_atom": 74, "magnetic_order": "antiferromagnetic", "kind_of_order_is_decided_in_this_method": false}, "notes_on_the_results": {"notes": ["Within 1.5 eV of the Fermi level the density of states, per eV and atom and averaged over about 0.1 eV, is highest (1.73) at +1.00 eV. Unaveraged, it is under 0.002, as in a gap or a very light band, from about −1.68 to −1.48 eV.", "The remaining notes are on the crystal's structure and ground state.", "Started from a learned potential's guess instead, DFT relaxes the crystal into another form, with space group P-1 and 43.70 Å³ per atom, which is 24 meV per atom lower, and which the energy above the hull doesn't count."]}, "run_times": {"this_property": ["Our DFT code, r²SCAN single point with density of states, 2 runs (24 atoms, 75 k-points, 288-point k-mesh for the density of states, spin-polarised): 8.2 to 14 min each on 16 vCPUs.", "Of these, the runs added for the analysis of the shells (methods run: r²SCAN) used 3.8 vCPU-hours.", "Of these, the runs added for the analysis of the Fermi level (methods run: r²SCAN) used 2.2 vCPU-hours.", "A calculation may also rest on runs that weren't added for it."]}}